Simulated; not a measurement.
{"about": "The threshold displacement energy is the least kinetic energy that one atom of a crystal has to be given for a defect to be left behind. It decides which ions and electrons damage the crystal in plasma etching, ion implantation and electron microscopy, and it depends strongly on the direction of the kick.", "case": "Al, bonded to 4 N, in AlN (wurtzite structure), kicked in one direction (about 3° off [1 1 −2 0], 33° from pointing at a bonded neighbour)", "series": ["Displacing Al, bonded to 4 N, in AlN (wurtzite structure), as the kick's direction (indexed in hexagonal axes) changes", "Displacing an atom A, bonded to 4 X, in crystals AX of the wurtzite structure, with the kick's direction fixed (about 3° off [1 1 −2 0], 33° from pointing at a bonded neighbour), as the crystal changes"], "method": "Born–Oppenheimer molecular dynamics in r²SCAN, in VASP (plane waves to 400 eV, the PAW files Al_GW, N_GW_new, the Γ point alone, no spin, and Gaussian smearing of 0.1 eV), in a cell of 192 atoms at the lattice constants of r²SCAN. One atom of the relaxed crystal is given the kick, and our own velocity Verlet integrator moves the atoms on VASP's forces. Friction on the half of the atoms that lie farthest from the kick stands in for the rest of the crystal. A trajectory ends once every atom is back on a site of its own element, though not necessarily its first one, or once the damage has stopped changing. What is left is then relaxed, and counts as damage if an atom is still out of place and the cell lies over 0.5 eV above the perfect one. The kick is raised in strides of 20%, or more while no atom gets far, and the first stride that leaves damage is halved. Where an atom first went over 1.8 bonds and came back, at under two thirds of the threshold, the kicks 9.5% on either side are tried too.", "limits": "The nuclei are classical and start at rest, with no thermal or zero-point motion, which would blur the threshold. The electrons stay in their lowest state without spin, so excited states and doping play no part. The cell as a whole is neutral, though a vacancy and an interstitial in it can take opposite charges. Damage counts as lasting if it's still there at the end, however small the barrier to its healing, so much of it may not survive at room temperature. A stronger kick doesn't always leave more damage, and a narrow window of damage can be missed between the kicks that were tried, or below them.", "tests_of_the_method": "The cell's size, the friction and the rules for ending a trajectory were tested without DFT, on 180 thresholds in eight classical models of Si, diamond, SiC, GaN, CdTe, quartz and MgO, against longer runs in cells of about 4,000 atoms with no friction, and with the damage relaxed in both. Of the thresholds for any damage, 60% were the same and 86% within 20%, but 8% differed by over a factor of 1.5, and those for a vacancy and an interstitial did about as well. In the same models a search in steps of 9.5% found a lower window of damage in a tenth of the cases, a median 30% lower. The PAW files' errors at short range are from two free atoms' energy in r²SCAN, in VASP at 400 eV, less that with all electrons, in PySCF. Of 24 relaxed vacancy–interstitial pairs that were drawn at random (in Al2O3, AlN, GaAs, Ge, MgO, Si3N4, SiC, SiGe, SiO2), and run for 0.5 ps at about 250 K, 24 lasted. ", "lab_check": "In tetrahedral semiconductors this method passed its check against measurements. It sets r²SCAN's least threshold for a vacancy and an interstitial, over 10 to 16 directions, against one study's least threshold for each atom, as measured by irradiation with electrons: Si in Si, 10.4 against 12.9 eV (−19%, Loferski and Rappaport, Phys. Rev. 111, 432 (1958)); Ge in Ge, 9.52 against 14.5 eV (−34%, Loferski and Rappaport, Phys. Rev. 111, 432 (1958)); C in diamond, 31.1 against 35 eV (−11%, Phys. Rev. B 14, 3690 (1976)); C in SiC (3C), 18 against 21 eV (−14%, Limoge, C. R. Physique 9, 370 (2008)); As in GaAs, 10.4 against 10 eV (+4%, Barry et al., IEEE Trans. Nucl. Sci. 37, 1726 (1990)); P in InP, 10.4 against 8 eV (+30%, Massarani and Bourgoin, Phys. Rev. B 34, 2470 (1986)); Ga in GaN, 23.7 against 19 eV (+25%, IEEE Trans. Nucl. Sci. (2002)). The median error is 19%, against a pass mark of 25%. Of the 13 pairs whose measured values differ by a factor of 1.5 or more, 11 are in the right order, against a mark of 80%, and the error in their log ratios is 32% of those ratios' size, against a mark of 50%. Our rule for an empty site was changed after InP's first results had been seen. That is 7 of the 14 atoms that were planned, and the rest were left out for their cost and their little use in chips. Indium in InP wasn't among them, as its two measurements disagree (3 to 4 eV, and 6.7), but our 10.4 eV is at least 55% over both, and with 6.7 the pairs' order would just miss its mark. Our damage may be among any element and has to last only a picosecond or less, whereas a measurement is put down to one element, and sees only defects that last far longer.", "crystal_in_r²SCAN": {"name": "AlN (wurtzite structure)", "axes_in_which_directions_are_indexed_Å": {"a": [3.103, 0.0, 0.0], "b": [-1.552, 2.687, 0.0], "c": [0.0, 0.0, 4.976]}, "volume_per_atom_Å³": 10.37, "masses_Da": {"Al": 26.98, "N": 14.01}, "shortest_distance_between_the_supercell's_images_Å": 13.6, "the_struck_atom's_bonds_Å": {"N": [1.89, 1.89, 1.89, 1.9]}, "the_struck_atom's_Bader_charge": 2.4, "mean_Bader_charges": {"Al": 2.4, "N": -2.4}}, "direction": {"name": "about 3° off [1 1 −2 0], 33° from pointing at a bonded neighbour", "unit_vector": [0.454, 0.891, -0.002], "atoms_near_its_line": [{"element": "N", "ahead_Å": 1.6, "aside_Å": 1.0}, {"element": "Al", "ahead_Å": 3.1, "aside_Å": 0.16}, {"element": "N", "ahead_Å": 4.7, "aside_Å": 0.87}]}, "threshold_displacement_energy_in_r²SCAN": {"for_any_lasting_damage": {"eV": 59.0, "between_eV": [56.3, 61.6]}, "for_a_vacancy_and_an_interstitial": {"eV": 59.0, "between_eV": [56.3, 61.6]}, "about": "Each is the middle of the two kicks that it lies between. The second needs an empty site: one that is left over when as many sites as possible are each given an atom of their own, within 0.8 of their shortest bond, or 0.65 for an atom of another element that has a nearer site. The second is usually sought up to three times the first, or 153 eV. The first also counts switched bonds and swapped atoms, if they cost over 0.5 eV. Either counts damage among any of the crystal's elements, and not only the struck one."}, "kicks_tried_in_r²SCAN": [{"kick_eV": 11.9, "outcome": "no damage: the crystal healed", "farthest_move_of_the_struck_atom_Å": 1.44, "most_kinetic_energy_of_another_atom_eV": 2.8, "fs": 140, "steps": 53, "drift_in_energy_as_percent_of_the_kick": 2.1}, {"kick_eV": 14.3, "outcome": "no damage: the crystal healed", "farthest_move_of_the_struck_atom_Å": 1.67, "most_kinetic_energy_of_another_atom_eV": 3.4, "fs": 149, "steps": 58, "drift_in_energy_as_percent_of_the_kick": 2.0}, {"kick_eV": 17.2, "outcome": "no damage: the crystal healed", "farthest_move_of_the_struck_atom_Å": 1.87, "most_kinetic_energy_of_another_atom_eV": 4.0, "fs": 147, "steps": 61, "drift_in_energy_as_percent_of_the_kick": 1.5}, {"kick_eV": 20.6, "outcome": "no damage: the crystal healed", "farthest_move_of_the_struck_atom_Å": 2.03, "most_kinetic_energy_of_another_atom_eV": 4.7, "fs": 141, "steps": 66, "drift_in_energy_as_percent_of_the_kick": 1.5}, {"kick_eV": 24.8, "outcome": "no damage: the crystal healed", "farthest_move_of_the_struck_atom_Å": 2.15, "most_kinetic_energy_of_another_atom_eV": 5.6, "fs": 129, "steps": 70, "drift_in_energy_as_percent_of_the_kick": 1.0}, {"kick_eV": 29.7, "outcome": "no damage: the crystal healed", "farthest_move_of_the_struck_atom_Å": 2.27, "most_kinetic_energy_of_another_atom_eV": 6.4, "fs": 131, "steps": 76, "drift_in_energy_as_percent_of_the_kick": 0.9}, {"kick_eV": 35.7, "outcome": "no damage: the crystal healed", "farthest_move_of_the_struck_atom_Å": 2.4, "most_kinetic_energy_of_another_atom_eV": 7.4, "fs": 131, "steps": 81, "drift_in_energy_as_percent_of_the_kick": 0.9}, {"kick_eV": 42.8, "outcome": "no damage: the crystal healed", "farthest_move_of_the_struck_atom_Å": 2.54, "most_kinetic_energy_of_another_atom_eV": 9.0, "fs": 133, "steps": 86, "drift_in_energy_as_percent_of_the_kick": 0.7}, {"kick_eV": 51.4, "outcome": "no damage: the crystal healed", "farthest_move_of_the_struck_atom_Å": 2.7, "most_kinetic_energy_of_another_atom_eV": 11.9, "fs": 126, "steps": 84, "drift_in_energy_as_percent_of_the_kick": 0.4}, {"kick_eV": 56.3, "outcome": "no damage: the crystal healed", "farthest_move_of_the_struck_atom_Å": 2.8, "most_kinetic_energy_of_another_atom_eV": 13.6, "fs": 129, "steps": 90, "drift_in_energy_as_percent_of_the_kick": 0.1}, {"kick_eV": 61.6, "outcome": "damage (empty sites: 1 N; atoms between sites or sharing one: 2 N)", "farthest_move_of_the_struck_atom_Å": 2.89, "most_kinetic_energy_of_another_atom_eV": 15.5, "stored_energy_eV": 9.56, "fs": 350, "steps": 165, "drift_in_energy_as_percent_of_the_kick": 0.5}], "course_of_the_weakest_damaging_kick_in_r²SCAN": {"kick_eV": 61.6, "columns": ["fs", "the struck atom's distance from its site, Å", "its kinetic energy, eV", "the cell's potential energy, eV"], "rows": [[3.22, 0.66, 54.84, 6.49], [4.87, 0.98, 46.08, 13.13], [7.24, 1.38, 36.7, 15.35], [10.62, 1.85, 23.42, 23.99], [16.82, 2.37, 10.81, 26.06], [24.48, 2.68, 8.16, 28.03], [35.64, 2.89, 0.28, 39.74], [53.53, 2.64, 0.94, 43.17], [80.51, 1.94, 1.23, 42.45], [120.18, 0.47, 3.6, 32.41], [179.93, 0.63, 0.69, 29.78], [269.91, 0.22, 0.69, 23.18]], "highest_potential_energy": {"eV": 45.1, "as_percent_of_the_kick": 73, "fs": 65.4, "the_struck_atom's_distance_from_its_site_Å": 2.35}, "most_kinetic_energy_of_another_atom": {"element": "Al", "eV": 15.55, "fs": 15.8}, "closest_approaches_Å": {"Al–Al": 1.39, "Al–N": 1.27, "N–N": 1.37}, "error_of_the_PAW_files_for_two_free_atoms_that_close_as_percent_of_the_kick": {"Al–Al": -0.1, "Al–N": 0.1, "N–N": 0.1}}, "what_it_leaves_in_r²SCAN": {"kick_eV": 61.6, "the_struck_atom_ends": "on its own site, 0.0 Å from its start", "empty_sites": [{"element": "N", "from_the_struck_atom's_site_Å": 1.89}], "atoms_out_of_place": 2, "those_atoms": [{"atom": "another N (number 35)", "moved_Å": 2.55, "nearest_site": "N", "from_that_site_Å": 0.82, "from_the_nearest_empty_site_or_its_periodic_image_Å": 5.16, "shares_that_site_with_number": 43, "neighbours_Å": [["N", 1.53], ["Al", 1.77], ["Al", 1.87], ["Al", 1.9]]}, {"atom": "another N (number 43)", "moved_Å": 0.81, "nearest_site": "N", "from_that_site_Å": 0.81, "from_the_nearest_empty_site_or_its_periodic_image_Å": 5.17, "shares_that_site_with_number": 35, "neighbours_Å": [["N", 1.53], ["Al", 1.77], ["Al", 1.88], ["Al", 1.9]]}], "atoms_that_took_a_like_atom's_site": 1, "stored_energy_eV": 9.56, "stored_as_percent_of_the_kick": 16}, "energies_by_method": {"about": "Single points in VASP, without spin, on the r²SCAN structures from the kick of 61.6 eV, each less the perfect cell's energy in the same method. They show how far the methods agree on the energies behind the threshold, and aren't thresholds themselves.", "potential_energy_of_its_highest_frame": {"r²SCAN": {"eV": 45.1}, "PBEsol": {"eV": 41.56, "percent_over_r²SCAN": -7.8}, "RPBE": {"eV": 42.69, "percent_over_r²SCAN": -5.3}, "HSE06": {"eV": 44.72, "percent_over_r²SCAN": -0.8}, "with_other_settings": {"r²SCAN on four k-points": {"eV": 45.29, "percent_over_r²SCAN": 0.4}, "r²SCAN at 900 eV, with the PAW files Al_GW, N_h_GW": {"eV": 45.21, "percent_over_r²SCAN": 0.2}}, "the_methods_agree_on_its_sign": true}, "energy_stored_in_the_relaxed_damage": {"r²SCAN": {"eV": 9.56}, "PBEsol": {"eV": 8.76, "percent_over_r²SCAN": -8.3}, "RPBE": {"eV": 9.09, "percent_over_r²SCAN": -4.9}, "HSE06": {"eV": 9.25, "percent_over_r²SCAN": -3.2}, "with_other_settings": {"r²SCAN on four k-points": {"eV": 9.58, "percent_over_r²SCAN": 0.2}, "r²SCAN at 900 eV, with the PAW files Al_GW, N_h_GW": {"eV": 9.57, "percent_over_r²SCAN": 0.1}}, "the_methods_agree_on_its_sign": true}, "spin": "In r²SCAN, a start from parallel moments on the atoms around the damage finds no lower state with spin."}, "projectiles_from_r²SCAN's_threshold_for_any_damage": {"about": "The least energy with which each could hand a free atom of this element 59.0 eV, in one head-on collision. These aren't a real ion's thresholds: it loses energy on its way in and pushes on several atoms at once, but in a compound can hand on more by way of another element's atom.", "ions_eV": {"H": 425.0, "He": 131.0, "B": 72.2, "F": 60.8, "Ar": 61.3, "As": 75.8, "Xe": 104.0}, "electron_keV": 490.0}, "structures": {"about": "Lengths are in Å, positions are Cartesian, and atoms are counted from 0.", "primitive_cell": {"symbols": ["Al", "Al", "N", "N"], "cell": [[3.1032, 0.0, 0.0], [-1.5516, 2.6875, 0.0], [0.0, 0.0, 4.9755]], "positions": [[0.0, 1.7916, 4.9638], [1.5516, 0.8958, 2.4761], [0.0, 1.7916, 1.8864], [1.5516, 0.8958, 4.3742]]}, "struck_atom_of_the_primitive_cell": 0, "supercell_in_primitive_vectors": [[3, 3, -2], [-3, -3, -2], [1, 5, 0]], "struck_atom_of_the_supercell": {"number": 0, "starts_at": [-3.103, -3.583, -4.987]}, "supercell_after_the_kick_of_61.6_eV": {"symbols": ["Al", "Al", "N", "N", "Al", "Al", "N", "N", "Al", "Al", "N", "N", "Al", "Al", "N", "N", "Al", "Al", "N", "N", "Al", "Al", "N", "N", "Al", "Al", "N", "N", "Al", "Al", "N", "N", "Al", "Al", "N", "N", "Al", "Al", "N", "N", "Al", "Al", "N", "N", "Al", "Al", "N", "N", "Al", "Al", "N", "N", "Al", "Al", "N", "N", "Al", "Al", "N", "N", "Al", "Al", "N", "N", "Al", "Al", "N", "N", "Al", "Al", "N", "N", "Al", "Al", "N", "N", "Al", "Al", "N", "N", "Al", "Al", "N", "N", "Al", "Al", "N", "N", "Al", "Al", "N", "N", "Al", "Al", "N", "N", "Al", "Al", "N", "N", "Al", "Al", "N", "N", "Al", "Al", "N", "N", "Al", "Al", "N", "N", "Al", "Al", "N", "N", "Al", "Al", "N", "N", "Al", "Al", "N", "N", "Al", "Al", "N", "N", "Al", "Al", "N", "N", "Al", "Al", "N", "N", "Al", "Al", "N", "N", "Al", "Al", "N", "N", "Al", "Al", "N", "N", "Al", "Al", "N", "N", "Al", "Al", "N", "N", "Al", "Al", "N", "N", "Al", "Al", "N", "N", "Al", "Al", "N", "N", "Al", "Al", "N", "N", "Al", "Al", "N", "N", "Al", "Al", "N", "N", "Al", "Al", "N", "N", "Al", "Al", "N", "N", "Al", "Al", "N", "N"], "cell": [[4.6548, 8.0624, -9.9511], [-4.6548, -8.0624, -9.9511], [-4.6548, 13.4373, 0.0]], "positions": [[-3.11, -3.61, -4.99], [-1.54, -4.49, -7.48], [-3.1, -3.59, -8.06], [-1.56, -4.46, -5.58], [-4.71, -0.94, -4.96], [-3.1, -1.8, -7.58], [-4.66, -0.91, -8.06], [-1.53, 0.76, -5.57], [-6.16, 1.8, -5.01], [-4.64, 0.9, -7.46], [-6.19, 1.8, -8.05], [-4.66, 0.76, -5.58], [-7.84, 4.5, -4.97], [-6.18, 3.6, -7.46], [-7.76, 4.48, -8.07], [-6.37, 3.6, -5.57], [-1.55, -0.89, -9.97], [-0.01, -1.79, -12.44], [-1.55, -0.89, -13.03], [0.0, -1.79, -10.54], [-1.49, -0.95, -4.96], [0.01, -1.81, -7.48], [-1.55, -0.91, -8.06], [0.02, -1.84, -5.58], [-1.55, -0.9, -0.01], [0.01, -1.8, -2.49], [-1.56, -0.93, -3.09], [0.0, -1.79, -0.6], [-3.1, 1.79, -9.97], [-1.55, 0.9, -12.45], [-3.1, 1.79, -13.05], [-1.54, 0.9, -10.55], [-3.1, 1.75, -5.02], [-1.56, 0.9, -7.45], [-3.1, 1.75, -8.1], [-2.34, 3.31, -5.72], [-3.1, 1.79, -0.03], [-1.56, 0.9, -2.52], [-3.1, 1.79, -3.11], [-1.55, 0.89, -0.62], [-4.87, 4.54, -4.93], [-3.1, 3.54, -7.45], [-4.66, 4.5, -8.11], [-3.86, 3.32, -5.71], [-4.65, 4.48, -0.02], [-3.1, 3.59, -2.54], [-4.68, 4.51, -3.06], [-3.11, 3.58, -0.63], [-6.23, 7.18, -4.98], [-4.65, 6.26, -7.48], [-6.21, 7.17, -8.07], [-4.68, 6.3, -5.57], [0.0, 1.8, -9.95], [1.54, 0.9, -12.44], [0.0, 1.8, -13.05], [1.55, 0.9, -10.54], [-0.02, 1.8, -5.0], [1.55, 0.9, -7.46], [-0.01, 1.79, -8.05], [1.55, 0.89, -5.57], [0.0, 1.78, -0.02], [1.55, 0.89, -2.51], [0.0, 1.79, -3.1], [1.55, 0.89, -0.61], [-0.01, 1.8, 4.96], [1.55, 0.89, 2.47], [0.0, 1.79, 1.88], [1.53, 0.91, 4.38], [-1.55, 4.48, -9.97], [-0.01, 3.58, -12.45], [-1.55, 4.47, -13.05], [0.01, 3.58, -10.56], [-1.33, 4.54, -4.93], [-0.02, 3.6, -7.45], [-1.55, 4.5, -8.11], [0.17, 3.59, -5.56], [-1.56, 4.48, -0.03], [0.02, 3.58, -2.49], [-1.52, 4.5, -3.06], [0.01, 3.58, -0.6], [-3.1, 7.16, -9.97], [-1.56, 6.26, -12.45], [-3.1, 7.17, -13.05], [-1.55, 6.28, -10.57], [-3.1, 7.15, -4.98], [-1.55, 6.26, -7.48], [-3.1, 7.17, -8.06], [-1.53, 6.29, -5.57], [-3.1, 7.18, 0.0], [-1.55, 6.29, -2.48], [-3.1, 7.17, -3.08], [-1.55, 6.28, -0.59], [-4.64, 9.85, -9.96], [-3.09, 8.96, -12.46], [-4.64, 9.86, -13.03], [-3.1, 8.96, -10.56], [-4.64, 9.82, -4.98], [-3.1, 8.95, -7.47], [-4.65, 9.85, -8.07], [-3.1, 8.94, -5.58], [-4.65, 9.86, 0.0], [-3.1, 8.96, -2.49], [-4.65, 9.84, -3.08], [-3.1, 8.96, -0.59], [1.55, 4.48, -9.95], [3.11, 3.59, -12.44], [1.55, 4.48, -13.06], [3.1, 3.59, -10.55], [1.65, 4.49, -4.97], [3.11, 3.59, -7.47], [1.56, 4.48, -8.06], [3.16, 3.58, -5.57], [1.56, 4.47, -0.02], [3.12, 3.58, -2.49], [1.58, 4.49, -3.07], [3.11, 3.58, -0.59], [0.0, 7.17, -9.96], [1.55, 6.26, -12.43], [0.01, 7.14, -13.04], [1.55, 6.27, -10.55], [0.01, 7.19, -4.98], [1.55, 6.27, -7.47], [0.0, 7.17, -8.07], [1.55, 6.28, -5.57], [-0.01, 7.17, -0.02], [1.55, 6.28, -2.49], [0.0, 7.17, -3.08], [1.55, 6.27, -0.58], [-1.55, 9.85, -9.97], [0.01, 8.96, -12.47], [-1.54, 9.86, -13.05], [0.0, 8.95, -10.57], [-1.55, 9.85, -4.99], [0.0, 8.96, -7.48], [-1.55, 9.85, -8.07], [0.0, 8.97, -5.58], [-1.54, 9.86, 0.0], [0.0, 8.96, -2.5], [-1.55, 9.85, -3.09], [0.0, 8.96, -0.61], [-3.1, 12.55, -9.96], [-1.57, 11.64, -12.44], [-3.12, 12.55, -13.02], [-1.56, 11.64, -10.55], [-3.1, 12.54, -4.99], [-1.55, 11.64, -7.48], [-3.11, 12.54, -8.06], [-1.55, 11.64, -5.58], [-3.1, 12.54, -0.01], [-1.55, 11.64, -2.5], [-3.11, 12.54, -3.09], [-1.55, 11.64, -0.61], [3.09, 7.18, -4.98], [4.66, 6.27, -7.47], [3.1, 7.17, -8.07], [4.61, 6.27, -5.57], [1.55, 9.86, -4.99], [3.1, 8.96, -7.48], [1.55, 9.85, -8.08], [3.1, 8.97, -5.58], [0.0, 12.54, -4.99], [1.55, 11.64, -7.49], [0.0, 12.54, -8.07], [1.54, 11.64, -5.59], [0.0, 12.55, -0.03], [1.55, 11.64, -2.5], [0.0, 12.54, -3.1], [1.55, 11.64, -0.62], [-1.56, 15.24, -9.95], [-0.01, 14.35, -12.43], [-1.56, 15.24, -13.04], [0.0, 14.35, -10.54], [-1.55, 15.23, -4.99], [0.0, 14.33, -7.48], [-1.55, 15.23, -8.06], [0.0, 14.33, -5.58], [-1.55, 15.22, -0.02], [0.0, 14.33, -2.51], [-1.55, 15.23, -3.09], [0.0, 14.34, -0.62], [3.08, 12.52, -4.99], [4.64, 11.64, -7.49], [3.1, 12.53, -8.08], [4.65, 11.66, -5.59], [1.55, 15.23, -5.0], [3.1, 14.32, -7.48], [1.55, 15.23, -8.06], [3.09, 14.29, -5.59], [0.04, 17.92, -4.98], [1.56, 17.03, -7.46], [0.01, 17.92, -8.06], [1.58, 17.02, -5.57]]}}, "run_times": ["r²SCAN relaxation of the crystal's own cell in VASP (4 atoms): 152 s on 16 vCPUs (AMD EPYC).", "r²SCAN relaxation in VASP (192 atoms): 299 s on 32 vCPUs (Intel Xeon).", "a leg of a r²SCAN trajectory in VASP, 20 runs (192 atoms): 295 to 3,866 s each on 32 vCPUs (AMD EPYC, Intel Xeon).", "r²SCAN relaxation after a trajectory, in VASP (192 atoms): 701 s on 32 vCPUs (Intel Xeon).", "single points in VASP (r²SCAN, PBEsol, RPBE), 3 runs (192 atoms): 198 to 418 s each on 32 vCPUs (AMD EPYC).", "single point in VASP (r²SCAN), 7 runs (192 atoms): 196 to 1,022 s each on 32 vCPUs (AMD EPYC, Intel Xeon).", "single points in VASP (r²SCAN, HSE06), 3 runs (192 atoms): 685 to 754 s each on 32 vCPUs (AMD EPYC).", "r²SCAN single point in VASP, with Bader's charges by critic2 (192 atoms): 220 s on 32 vCPUs (AMD EPYC)."]}